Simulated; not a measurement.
{"formula": "BaCaGa2Al2", "space_group": "P-3m1", "property": "optical response and colour of a metal", "method": {"name": "r²SCAN", "program": "dft", "known_error": "In our tests on 21 metals, its reflectance near 633 nm missed the measured one by 4 percentage points in the median, but by 19 to 28 in copper, TiN and AuAl₂, and in an earlier test by 38 in VN."}, "notes": ["The spectrum is that of independent particles, without local fields or spin–orbit coupling. The free electrons' damping isn't calculated, but taken as 0.1 eV. The transitions between bands are smeared by 0.1 eV, and their lifetimes, which would smooth peaks and dips, are left out.", "A reflectance is a flat surface's at normal incidence, and the colour is that of its mirror reflection in daylight. They and ε are means over polarisations. The film is free-standing and has that mean ε, and the sunlight is AM1.5G. The sphere is far smaller than the wavelength, and a value for a range is a mean over photon energy. The dip is the lowest clear local minimum from 390 to 750 nm, and its place is only rough.", "The lowest plasmon is taken as the first energy at which ε₁ rises through zero with an ε₂ under 2, or under 5 if that zero is sharp. The strongest peak of energy loss can lie far higher. Over 8 eV ε₁ often grazes zero, so the plasmon can be many eV wide, and another zero could have counted. Its energy hasn't been tested against measurement."], "structure": {"cell": {"a": 4.397, "c": 9.516}, "sites": [["Ba", "1a", 0, 0, 0], ["Ca", "1b", 0, 0, 0.5], ["Ga", "2d", "1/3", "2/3", 0.276], ["Al", "2d", "1/3", "2/3", 0.7264]], "relaxed_in": "r²SCAN", "starting_structure": "a calculated one from the Alexandria database"}, "values": {"unscreened_plasma_energy_of_free_electrons_eV": 2.93, "least_unscreened_plasma_energy_over_polarisations_eV": 2.2, "polarisation_of_plasmon_and_onset": "across c", "lowest_plasmon_eV": 11.2, "interband_onset_eV": null, "reflectance_percent": {"450 nm": 40, "550 nm": 32, "633 nm": 46, "650 nm": 47}, "permittivity_at_633_nm": {"ε1": -1.5, "ε2": 12}, "dip_in_reflectance": {"wavelength_nm": 550, "reflectance_percent": 31}, "interband_ε2": {"0.5 eV": 42, "0.75 eV": 20, "1 eV": 17, "1.25 eV": 21, "1.5 eV": 20, "2 eV": 11, "3 eV": 16, "5 eV": 6.2}, "plasmonic_quality_−ε1/ε2_at_633_nm": 0.13, "colour_CIELAB": {"L*": 67, "a*": 11, "b*": -6, "C*": 12}, "sunlight_absorbed_by_an_opaque_piece_percent": 51, "daylight_through_a_10_nm_film_percent": 43, "width_of_hyperbolic_range_eV": 0.0, "absorption_of_a_small_sphere_in_water_um2_per_um3": {"400 to 700 nm": 16, "700 to 1350 nm": 7.9}, "mean_interband_ε2_from_800_to_2500_nm": 22}, "ground_state": {"method": "r²SCAN", "program": "dft", "energy_above_hull_meV_per_atom": 33, "magnetic_order": "none"}, "notes_on_the_results": {"notes": ["The free electrons' plasma energy is 2.93 eV (3.2 across c and 2.2 along c). The plasmon is given for light polarised across c, where the crystal conducts best. That polarisation's ε₁ first rises through zero at 1.00 eV, but with an ε₂ of 13 that is too damped to count as a plasmon. The lowest zero that is sharp, or has little loss, is the plasmon at 11.20 eV.", "Up to 8 eV, the mean ε₂ of the transitions between bands has local peaks of 24 at 1.4 eV and 16 at 3.0 eV. For light polarised across c, the ε₂ of the transitions between bands is already over 1 at 0.3 eV, the lowest energy that is looked at, so no onset is given. A clear window, in which it stays under 1 just above the plasmon, is looked for only where the plasmon lies under 5 eV.", "At 633 nm, by axis, ε is −2.3 + 15i across c and −0.01 + 6.0i along c. Depending on the polarisation, it reflects 52% across c and 34% along c, a contrast of 18 points.", "Between 0.5 and 5 eV, a small sphere of it in water absorbs with its most prominent peak at 2.09 eV, where its cross-section for each volume is 21 μm² per μm³ and ε is 1.2 + 4.7i for the polarisation that absorbs most. By 5 eV that cross-section has risen further, to 86. The sphere's plasmon needs ε₁ near −3.5 and a small ε₂.", "From 2.95 eV to 4.63 eV, ε₁ is negative for one polarisation and positive for another, and that is the widest of several such stretches. But to count as hyperbolic it has to be larger in size than ε₂ in both, and no such range is 0.05 eV wide. Within that stretch it comes nearest at 3.48 eV, where ε is −5.3 + 11i across c and 5.3 + 7.8i along c."]}, "run_times": {"this_property": ["r²SCAN single point with independent-particle optics (6 atoms, 450 k-points, 82 bands, k·p interpolation between the k-points): 57 s on 4 vCPUs (AMD EPYC)."]}}